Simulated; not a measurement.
{"formula": "RbV(HPO3)2", "space_group": "Cmc2_1", "property": "a calculation that gave no result", "of": {"calculation": "magnetocrystalline anisotropy", "settings": {"functional": "r2SCAN", "self-consistent": false}}, "method": {"name": "magnetocrystalline anisotropy, for the crystal as relaxed in r²SCAN+U (U = 1 eV on V)", "program": "dft"}, "notes": ["The remaining notes are on the crystal's structure and ground state.", "In our tests on oxides, the gap in r²SCAN with a U missed measured ones by 0.5 eV on average, and was about as often too wide as too narrow.", "r²SCAN+U can choose the wrong magnetic order, or give one to a crystal that really has none.", "With a U, an order of the d orbitals can distort a crystal far more than it really does."], "caution": "The crystal's structure or ground state is in some doubt; see the notes after the results.", "structure": {"cell": {"a": 5.333, "b": 9.34, "c": 12.702}, "sites": [["Rb", "4a", 0, 0.1642, 0], ["V", "4a", 0, 0.1682, 0.2944], ["H", "4a", 0, 0.1671, 0.5598], ["H", "4a", 0, 0.498, 0.7391], ["P", "4a", 0, 0.1661, 0.6702], ["P", "4a", 0, 0.4977, 0.8486], ["O", "4a", 0, 0.0095, 0.7011], ["O", "4a", 0, 0.3476, 0.3879], ["O", "8b", 0.2354, 0.4177, 0.8868], ["O", "8b", 0.2377, 0.2461, 0.7015]], "relaxed_in": "r²SCAN+U (U = 1 eV on V)", "starting_structure": "a calculated one from the Materials Cloud three-dimensional crystals database, as copied in the data set Massive Atomic Diversity"}, "ground_state": {"method": "r²SCAN+U", "program": "dft", "energy_above_hull_meV_per_atom": 0, "magnetic_order": "ferromagnetic", "kind_of_order_is_decided_in_this_method": false}, "notes_on_the_results": {"notes": ["The anisotropy is not settled, since the spins' response to spin–orbit coupling comes out unstable in second variation. Self-consistent runs, which don't need that response, weren't made. An unstable response may be the method's fault, or the calculated collinear order may be no minimum.", "The remaining notes are on the crystal's structure and ground state.", "The crystal's relaxation began in space group P6_3mc with 24 atoms in the primitive cell, and didn't keep that symmetry.", "The magnetic order is undecided, since the lowest states are too close to rank with confidence.", "The gap depends on the order: in r²SCAN+U and on the same k-points, another state, with opposed spins and no net moment, has a gap that is 0.32 eV wider."]}, "run_times": {"this_calculation": ["r²SCAN single point with force-theorem magnetic anisotropy, stopped by an error, 3 runs (24 atoms, 30 k-points, spin-polarised): 49 to 81 s each on 16 vCPUs (AMD EPYC), summing to 3.1 min.", "r²SCAN single point (24 atoms, 30 k-points, spin-polarised): 69 s on 4 vCPUs (AMD EPYC).", "r²SCAN single point (24 atoms, 75 k-points, spin-polarised): 31 s on 16 vCPUs (AMD EPYC).", "pymatgen, Ewald sums of magnetic dipoles: 2 s on 4 vCPUs (Intel Xeon).", "Together these used 63 vCPU-minutes."]}}